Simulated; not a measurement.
{"material": "amorphous Si₆₁Al₂₇B₁₂ oxynitride with 14% N", "family": "silicate glasses and oxynitrides", "design": {"base": "Si", "second": "B", "second_percent": 12, "third": "Al", "third_percent": 27, "fourth": null, "fourth_percent": 0, "nitrogen": 14}, "nominal_atomic_percent": {"Al": 10.05, "B": 4.47, "N": 8.79, "O": 53.99, "Si": 22.7}, "method": "One cell of this glass, which learned potentials quenched from the melt and DFT then relaxed. One cell's values scatter about the glass's. Springs kept the hot anions from pairing. So fast a quench leaves more disorder than a real glass has, and the composition may really crystallise or unmix. VASP then calculated the cells in r²SCAN+rVV10 at one k-point, without spin. A cell counts as relaxed if no force is over 0.15 eV/Å. A learned potential proposes how the ions follow a strain or a field, and directions in which it slides are pinned. That can leave one cell's modulus a fifth too high. The moduli are Voigt's averages, an upper bound. Neighbours are counted within 1.32 times the cation's usual distance to its three nearest anions, and their means are over the cations. The mean bond length averages each kind of bond's median. The formation energy is from the elements' crystals and molecules, whose runs had their own cutoff and k-meshes, with no correction. The electrons' responses are plain r²SCAN's. The spectrum is of independent electrons on a finer mesh, with the empty bands raised by HSE06's shift. Tauc's line is fitted where α is 30,000 to 200,000 per cm, and no gap is given where it ends well below the cells' lowest transitions. The index is at 633 nm, from ε∞ in a finite field, with that spectrum's dispersion.", "check_against_measurements": {"summary": "Against measurements on dense films and bulk glasses of oxides and oxynitrides, this method's mean error, and its root-mean-square error in a change, were: density 1% low and 5% (45 cases); Young's modulus 18% low and 21% (29 cases); index 1% high and 3% (34 cases); dielectric constant κ 3% low and 37% (76 cases); Tauc gap 13% low and 23% (31 cases, and 1 with no value). Over amorphous materials of all sorts, they were 1% high and 2% for 50 bond lengths, and 1% high and 13% for 53 coordination numbers. No formation energy or thermal conductivity was compared.", "properties": {"density": {"bar": "met", "least_change_taken_as_resolved": "12%"}, "Young's modulus": {"bar": "missed, with an error in a change of 21% (23% among films), against a bar of 11% and 64% for predicting no change", "least_change_taken_as_resolved": "26%"}, "refractive index": {"bar": "missed, with an error in a change of 4.1% among films, against a bar of 3.5% and 19% for predicting no change", "least_change_taken_as_resolved": "7%"}, "dielectric constant κ": {"bar": "missed, with an error in a change of 37% (45% among films), against a bar of 15% and 90% for predicting no change", "least_change_taken_as_resolved": "57%"}, "Tauc gap": {"bar": "missed, with an error in a change of 23%, against a bar of 9% and 39% for predicting no change", "least_change_taken_as_resolved": "26%"}, "mean bond length": {"bar": "missed, with an error in a change of 2.7% among films, against a bar of 2% and 22% for predicting no change", "least_change_taken_as_resolved": "4%"}, "mean coordination number": {"bar": "missed, with an error in a change of 13% (15% among films), against a bar of 10% and 69% for predicting no change", "least_change_taken_as_resolved": "17%"}}}, "caution": "Some of these results are doubtful; see the notes after them.", "atoms_in_the_cell": {"Al": 10, "B": 5, "N": 9, "O": 55, "Si": 23}, "density_g_per_cm3": 2.361, "youngs_modulus_gpa": 80.005, "mean_coordination": 3.816, "mean_bond_length_angstrom": 1.654, "formation_energy_ev_per_atom": -2.634, "static_dielectric_constant": 4.788, "refractive_index": 1.56, "tauc_gap_ev": 6.37, "bulk_modulus_gpa": 49.599, "shear_modulus_gpa": 32.492, "electronic_dielectric_constant": 2.399, "hse06_gap_between_levels_at_gamma_ev": 5.0, "failures": [], "structure_from_the_learned_potential": {"cubic_cell_side_angstrom": 11.174, "positions_angstrom": {"Al": [[0.166, 1.98, 1.348], [3.1, 2.36, 0.032], [5.615, 10.501, 5.736], [0.653, 6.511, 10.145], [2.256, 7.237, 0.946], [10.353, 2.742, 4.417], [5.251, 7.361, 0.874], [8.194, 0.977, 6.354], [3.713, 3.762, 8.404], [9.346, 3.957, 6.222]], "B": [[4.941, 5.679, 7.318], [1.205, 4.851, 8.164], [3.675, 6.552, 3.237], [7.926, 4.682, 8.499], [7.663, 2.647, 10.002]], "N": [[10.689, 3.716, 1.084], [2.643, 10.133, 3.75], [3.511, 8.947, 8.689], [2.147, 4.161, 7.452], [3.244, 11.168, 7.796], [4.321, 0.583, 5.275], [0.277, 5.466, 8.805], [5.361, 4.398, 7.772], [0.371, 2.223, 3.247]], "O": [[10.888, 7.881, 10.52], [10.352, 6.796, 5.133], [8.956, 6.543, 2.864], [8.04, 3.387, 8.907], [9.482, 9.598, 0.801], [4.628, 1.662, 0.357], [8.402, 4.937, 7.246], [4.875, 9.081, 5.046], [5.244, 6.165, 6.054], [8.262, 2.89, 0.006], [5.8, 10.26, 7.447], [6.621, 11.141, 0.81], [4.969, 0.035, 2.788], [8.052, 4.255, 2.055], [4.012, 6.35, 8.126], [10.302, 8.8, 6.759], [5.715, 3.715, 5.185], [1.098, 5.905, 0.648], [7.398, 5.682, 9.333], [3.772, 6.713, 1.797], [6.816, 1.952, 6.863], [3.275, 3.546, 10.01], [9.091, 5.505, 0.072], [8.222, 7.932, 10.49], [3.104, 7.471, 4.037], [0.339, 10.641, 2.221], [3.064, 1.735, 3.153], [11.094, 3.426, 6.055], [1.904, 1.691, 6.248], [7.351, 10.956, 5.195], [4.196, 5.4, 3.713], [2.405, 8.966, 6.202], [1.545, 8.415, 1.9], [6.991, 9.559, 2.962], [6.856, 6.415, 1.037], [9.628, 9.771, 9.239], [6.639, 5.801, 3.735], [5.001, 7.219, 10.369], [6.739, 1.674, 9.878], [8.847, 8.861, 4.642], [9.503, 0.112, 7.144], [5.101, 10.837, 9.913], [9.519, 4.459, 4.467], [0.789, 10.111, 8.069], [2.072, 3.966, 2.1], [5.142, 8.969, 1.351], [9.965, 1.021, 0.928], [0.247, 5.576, 3.042], [1.64, 1.701, 0.522], [0.275, 8.968, 4.222], [2.427, 7.159, 10.299], [9.004, 2.294, 5.486], [2.166, 3.727, 4.718], [9.117, 11.014, 3.125], [4.24, 2.371, 7.212]], "Si": [[9.094, 4.016, 0.781], [10.076, 5.878, 3.855], [3.298, 8.913, 4.82], [4.581, 10.313, 8.498], [3.388, 1.095, 6.561], [1.929, 2.86, 3.345], [7.88, 6.397, 10.687], [3.784, 7.423, 9.337], [5.911, 10.225, 1.948], [5.456, 5.25, 4.725], [2.317, 9.727, 7.66], [5.71, 3.089, 6.714], [8.102, 10.098, 3.967], [10.331, 10.056, 7.801], [9.972, 10.834, 1.724], [3.685, 0.346, 3.71], [5.776, 0.789, 10.857], [0.673, 4.741, 1.704], [9.613, 8.827, 10.551], [1.553, 3.282, 6.149], [1.218, 9.543, 2.996], [7.609, 5.742, 2.467], [10.297, 8.418, 5.207]]}}, "structure_relaxed_by_dft": {"cubic_cell_side_angstrom": 11.159, "positions_angstrom": {"Al": [[0.168, 1.977, 1.342], [3.099, 2.355, 0.033], [5.61, 10.476, 5.729], [0.639, 6.506, 10.122], [2.24, 7.242, 0.932], [10.34, 2.732, 4.4], [5.231, 7.329, 0.886], [8.179, 0.973, 6.333], [3.718, 3.77, 8.4], [9.339, 3.955, 6.205]], "B": [[4.951, 5.671, 7.313], [1.198, 4.837, 8.155], [3.645, 6.547, 3.247], [7.897, 4.681, 8.479], [7.645, 2.638, 9.981]], "N": [[10.682, 3.715, 1.068], [2.637, 10.128, 3.747], [3.513, 8.926, 8.676], [2.146, 4.14, 7.455], [3.248, 11.153, 7.798], [4.325, 0.586, 5.27], [0.266, 5.462, 8.78], [5.365, 4.389, 7.76], [0.381, 2.224, 3.236]], "O": [[10.862, 7.873, 10.51], [10.356, 6.783, 5.13], [8.956, 6.545, 2.856], [7.997, 3.381, 8.882], [9.462, 9.594, 0.807], [4.616, 1.636, 0.356], [8.391, 4.936, 7.227], [4.866, 9.064, 5.028], [5.256, 6.171, 6.051], [8.247, 2.899, 11.155], [5.802, 10.242, 7.439], [6.628, 11.11, 0.815], [4.974, 0.022, 2.787], [8.049, 4.254, 2.054], [4.0, 6.32, 8.124], [10.303, 8.785, 6.76], [5.691, 3.709, 5.174], [1.091, 5.908, 0.637], [7.374, 5.679, 9.32], [3.744, 6.71, 1.803], [6.805, 1.938, 6.848], [3.299, 3.563, 10.019], [9.077, 5.509, 0.068], [8.195, 7.933, 10.48], [3.061, 7.455, 4.048], [0.337, 10.65, 2.212], [3.071, 1.734, 3.139], [11.084, 3.419, 6.045], [1.907, 1.68, 6.23], [7.333, 10.936, 5.182], [4.186, 5.4, 3.718], [2.39, 8.965, 6.2], [1.535, 8.419, 1.889], [6.992, 9.518, 2.955], [6.846, 6.408, 1.04], [9.604, 9.771, 9.231], [6.635, 5.804, 3.735], [4.989, 7.197, 10.364], [6.727, 1.652, 9.869], [8.841, 8.848, 4.646], [9.488, 0.113, 7.124], [5.105, 10.784, 9.915], [9.518, 4.449, 4.448], [0.788, 10.108, 8.069], [2.078, 3.965, 2.092], [5.129, 8.94, 1.357], [9.94, 1.036, 0.926], [0.263, 5.578, 3.03], [1.634, 1.701, 0.505], [0.274, 8.967, 4.215], [2.412, 7.158, 10.276], [8.994, 2.288, 5.471], [2.179, 3.723, 4.715], [9.102, 11.01, 3.129], [4.237, 2.367, 7.219]], "Si": [[9.085, 4.016, 0.775], [10.077, 5.873, 3.846], [3.282, 8.902, 4.817], [4.583, 10.287, 8.492], [3.392, 1.093, 6.558], [1.936, 2.859, 3.339], [7.859, 6.395, 10.673], [3.776, 7.402, 9.324], [5.909, 10.192, 1.95], [5.452, 5.251, 4.722], [2.315, 9.718, 7.664], [5.701, 3.077, 6.704], [8.093, 10.077, 3.963], [10.316, 10.047, 7.796], [9.952, 10.833, 1.722], [3.691, 0.348, 3.707], [5.772, 0.764, 10.848], [0.678, 4.739, 1.69], [9.588, 8.823, 10.543], [1.556, 3.273, 6.144], [1.213, 9.546, 2.988], [7.606, 5.739, 2.468], [10.293, 8.405, 5.207]]}}, "notes_on_the_results": {"known_limit": "Over the 6 cells of amorphous Si₆₁Al₂₇B₁₂ oxynitride with 14% N, 2 of the 27 B atoms have only two neighbours. The learned potential's fast quench often leaves such atoms, so boron's coordination here, and the properties that depend on it, needn't be a real glass's."}, "run_times": ["melt and quench on the learned potential PET-MAD-S 1.6 (with VASP's single points, to correct its pressure), 6 runs (97 to 102 atoms): 3,360 to 5,995 s each on 4 vCPUs (AMD EPYC, Intel Xeon).", "r²SCAN+rVV10 relaxation in VASP, 6 runs (97 to 102 atoms): 302 to 602 s each on 16 vCPUs (AMD EPYC, Intel Xeon).", "r²SCAN response to a field in VASP, 4 runs (102 atoms): 932 to 1,718 s each on 16 vCPUs (AMD EPYC, Intel Xeon).", "r²SCAN+rVV10 force constants in VASP, 4 runs (102 atoms): 428 to 702 s each on 16 vCPUs (AMD EPYC).", "r²SCAN+rVV10 elastic constants in VASP, 6 runs (97 to 102 atoms): 608 to 1,019 s each on 16 vCPUs (AMD EPYC, Intel Xeon).", "HSE06 levels in VASP, 4 runs (102 atoms): 93 to 170 s each on 16 vCPUs (AMD EPYC, Intel Xeon).", "r²SCAN optical spectrum in VASP, 4 runs (102 atoms): 369 to 599 s each on 16 vCPUs (AMD EPYC).", "r²SCAN response to a field in VASP (again, by damped steps, as the Born charges had missed their sum rule) (102 atoms): 1,376 s on 16 vCPUs (AMD EPYC)."]}